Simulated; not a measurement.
{"material": "amorphous Ti₀.₆Be₀.₄O₁.₆ on monolayer WS₂", "family": "amorphous insulators on monolayer channels", "design": {"channel": "WS2", "host": "Ti", "guest": "Be", "share": 0.4, "nitrogen": 0}, "what": "one periodic stack of amorphous Ti₀.₆Be₀.₄O₁.₆ and monolayer WS₂, with two interfaces", "formula": "Be20Ti30W12H8O84S24", "method": "A stack is periodic, with one perfect trigonal prismatic sheet of 12 formula units between the two faces of a film of the insulator. The film was melted and quenched alone by the learned potential PET-MAD, with every mass set to 25 u, and four hydrogens on each face, which extra anions balance (two H₂O in an oxide). Restraints kept it within 21 Å, the anions apart, and each hydrogen on an anion near its face. That potential, with D3's dispersion, laid the sheet on the film and set the stack's height. Then r²SCAN+rVV10 relaxed its atoms for up to about eight steps at Γ, and r²SCAN at one other k-point lined up the sheet and the film's middle by the potentials at their atoms. The insulator's edges are medians over 6 cells of the glass alone, which PET-MAD quenched and r²SCAN relaxed. They are from PBE0 with 1/ε∞ of exact exchange, in one snapshot of PET-MAD's zero-point and 300 K vibrations. The sheet is cut from the 2H crystal, as r²SCAN+rVV10 relaxes that. Its edges are the free sheet's in HSE06, each moved as spin–orbit coupling moves r²SCAN's. The code is our DFT code, but for the crystal, the spin–orbit shifts and the glass's ε∞, which are VASP's.", "check_against_measurements": {"summary": "This method failed its check, against 20 barriers for holes by photoemission on MoS₂ and WS₂ of one or more layers. A change of insulator was 1.31 eV off (root mean square), where 0.5 was allowed and predicting no change gives 1.28. The values were 1.0 eV off, and the worst, one each of TiO₂ and ZnO, 2.5 eV. Three changes of channel on silica were 0.95 eV off, against 0.57. Six conduction edges by internal photoemission were from 0.4 eV too low to 1.4 eV too high. These figures are from before hydrogen was tethered to the anions in the melt. The channel's gap, which the barrier for electrons subtracts, is unchecked, as are the density, the permittivity and the bonds.", "properties": {}}, "caveats": ["The barriers rest on the dipoles of the film's faces, which the potential and the assumed amount of hydrogen set, and the standard errors leave that out. The potential feels no long-range field, and nothing keeps a film unpolarised. So a stack's barriers are for the film's middle, between faces whose own can differ by 2 eV. An insulator that is grown on a sheet may meet it quite differently, and its screening of the sheet's gap isn't included.", "A stack has a gap if r²SCAN gives it over 0.3 eV at its one k-point. The others are averaged in, and the mean is unsound if they are the majority.", "By our own rule, a cell is partly crystallised if its cations' strongest Bragg peak is over half a perfect crystal's. Glassy ones have 0.15 to 0.4 of it, and some lie between.", "The hybrid's gaps of these glasses can miss those of real films by about 2 eV either way. Silica's is 9.9 eV against a measured 8.9 (Afanas'ev and Stesmans, 2000).", "The quick quench leaves defects in some films, such as molecules of water, or silicon with under four anions."], "this_stack": {"electron_barrier_ev": 0.781, "hole_barrier_ev": 2.181, "r2scan_gap_at_one_k_point_ev": 2.026}, "mean_of_all_stacks": {"electron_barrier_ev": 0.59, "hole_barrier_ev": 2.372, "percent_with_a_gap": 100.0}, "partly_crystallised": false, "strongest_bragg_peak_of_the_cations": 0.149, "closest_pair_across_without_hydrogen": {"atoms": "S–O", "angstrom": 2.84}, "hydrogens_on_no_anion": 0, "oxygens_with_two_or_more_hydrogens": 2, "quench_ps": 14.4, "structure_from_learned_potential": {"lattice_angstrom": [[10.97, 0.0, 0.0], [-5.485, 9.5, 0.0], [0.0, 0.0, 22.599]], "sites_fractional": [["W", 0.1636, 0.6726, 0.0673], ["S", 0.8295, 0.3397, 0.9998], ["S", 0.8303, 0.3407, 0.137], ["W", 0.3307, 0.0063, 0.0664], ["S", 0.9968, 0.6724, 0.9978], ["S", 0.9975, 0.6743, 0.136], ["W", 0.1643, 0.1729, 0.0668], ["S", 0.8298, 0.8403, 0.9982], ["S", 0.8318, 0.8401, 0.1363], ["W", 0.3301, 0.5068, 0.0671], ["S", 0.9966, 0.1727, 0.9988], ["S", 0.9973, 0.173, 0.136], ["W", 0.4972, 0.8398, 0.0678], ["S", 0.1619, 0.5055, 0.9987], ["S", 0.1643, 0.507, 0.1368], ["W", 0.4976, 0.3403, 0.0671], ["S", 0.1641, 0.0072, 0.9973], ["S", 0.1638, 0.0047, 0.1346], ["W", 0.664, 0.6735, 0.0675], ["S", 0.3309, 0.34, 0.9978], ["S", 0.3308, 0.3407, 0.1355], ["W", 0.8297, 0.0058, 0.0677], ["S", 0.4978, 0.6739, 0.9983], ["S", 0.4967, 0.6725, 0.1366], ["W", 0.663, 0.1725, 0.0682], ["S", 0.3311, 0.8391, 0.9981], ["S", 0.3296, 0.8399, 0.1362], ["W", 0.8302, 0.5074, 0.0676], ["S", 0.4987, 0.1738, 0.9982], ["S", 0.4954, 0.1729, 0.1363], ["W", 0.9971, 0.8397, 0.0663], ["S", 0.6641, 0.5075, 0.9985], ["S", 0.6633, 0.5067, 0.1366], ["W", 0.9974, 0.3403, 0.0682], ["S", 0.664, 0.007, 0.999], ["S", 0.6638, 0.0065, 0.1372], ["O", 0.0664, 0.2217, 0.5932], ["Be", 0.2047, 0.2277, 0.5858], ["O", 0.2467, 0.1231, 0.565], ["O", 0.6686, 0.5716, 0.591], ["O", 0.331, 0.3759, 0.6], ["Ti", 0.3561, 0.7108, 0.3569], ["Ti", 0.7655, 0.1115, 0.8362], ["O", 0.1956, 0.4465, 0.512], ["O", 0.8016, 0.8804, 0.3591], ["O", 0.55, 0.3504, 0.3892], ["O", 0.2284, 0.5868, 0.3061], ["Ti", 0.1387, 0.7878, 0.8149], ["O", 0.2004, 0.864, 0.5427], ["O", 0.7379, 0.7951, 0.5173], ["O", 0.9665, 0.7717, 0.7867], ["Be", 0.8808, 0.4708, 0.6088], ["O", 0.1818, 0.3908, 0.6843], ["O", 0.5211, 0.5446, 0.6832], ["Ti", 0.6763, 0.7925, 0.8282], ["O", 0.6276, 0.9746, 0.496], ["O", 0.8053, 0.1183, 0.3866], ["O", 0.9253, 0.2763, 0.8788], ["O", 0.4721, 0.6122, 0.5193], ["Ti", 0.2196, 0.181, 0.3135], ["O", 0.2818, 0.5621, 0.4124], ["O", 0.7064, 0.5108, 0.7602], ["O", 0.3551, 0.76, 0.495], ["O", 0.5519, 0.868, 0.3848], ["Be", 0.637, 0.7834, 0.3706], ["O", 0.503, 0.6631, 0.3257], ["O", 0.707, 0.4185, 0.8715], ["Be", 0.952, 0.3954, 0.8288], ["Ti", 0.6513, 0.9102, 0.6984], ["Be", 0.364, 0.7603, 0.646], ["Ti", 0.1971, 0.76, 0.4772], ["O", 0.0661, 0.1995, 0.3411], ["O", 0.6964, 0.0367, 0.7622], ["Be", 0.3418, 0.5146, 0.476], ["Ti", 0.4359, 0.2098, 0.5948], ["O", 0.2619, 0.195, 0.7348], ["O", 0.6025, 0.7677, 0.6128], ["O", 0.7275, 0.8231, 0.7495], ["O", 0.3463, 0.4508, 0.7766], ["Ti", 0.5932, 0.2483, 0.8368], ["Ti", 0.7892, 0.7945, 0.5926], ["O", 0.9983, 0.0299, 0.4634], ["Ti", 0.483, 0.5671, 0.5983], ["O", 0.5621, 0.1581, 0.5686], ["O", 0.7508, 0.566, 0.4804], ["O", 0.474, 0.2991, 0.6664], ["Be", 0.2197, 0.4011, 0.8211], ["O", 0.9907, 0.0386, 0.7629], ["O", 0.0887, 0.9202, 0.6803], ["Be", 0.1106, 0.5637, 0.7776], ["O", 0.2475, 0.708, 0.7915], ["O", 0.384, 0.0427, 0.6484], ["Be", 0.5196, 0.1933, 0.3548], ["O", 0.6223, 0.113, 0.872], ["Be", 0.078, 0.6002, 0.6574], ["O", 0.8097, 0.7153, 0.6733], ["O", 0.0892, 0.4125, 0.794], ["O", 0.9832, 0.8791, 0.5684], ["Be", 0.6961, 0.418, 0.3481], ["O", 0.2762, 0.9727, 0.7795], ["O", 0.1982, 0.8876, 0.8796], ["O", 0.0252, 0.3787, 0.4095], ["O", 0.7715, 0.9619, 0.867], ["Ti", 0.1115, 0.8209, 0.6187], ["O", 0.1629, 0.2361, 0.8377], ["Ti", 0.1073, 0.9785, 0.5063], ["O", 0.1054, 0.8608, 0.4452], ["O", 0.6739, 0.2633, 0.3269], ["Ti", 0.261, 0.9858, 0.389], ["Ti", 0.7405, 0.2446, 0.7128], ["Ti", 0.8853, 0.1517, 0.6218], ["O", 0.8285, 0.9625, 0.6444], ["Ti", 0.1451, 0.4104, 0.3442], ["O", 0.0447, 0.5289, 0.7165], ["Be", 0.1186, 0.4761, 0.4608], ["Be", 0.1362, 0.1521, 0.7789], ["Ti", 0.6263, 0.0379, 0.4236], ["O", 0.3838, 0.4112, 0.4416], ["O", 0.7882, 0.4183, 0.5512], ["O", 0.0279, 0.4627, 0.6078], ["Be", 0.0562, 0.3904, 0.7201], ["O", 0.4922, 0.7358, 0.8254], ["Ti", 0.3416, 0.3881, 0.7067], ["O", 0.6586, 0.078, 0.6601], ["Ti", 0.848, 0.4723, 0.464], ["O", 0.2687, 0.814, 0.3916], ["O", 0.2162, 0.7497, 0.6531], ["Ti", 0.9375, 0.8759, 0.7275], ["O", 0.815, 0.1917, 0.563], ["O", 0.1097, 0.0036, 0.355], ["Ti", 0.1733, 0.4382, 0.5957], ["O", 0.9907, 0.5699, 0.8311], ["O", 0.484, 0.0782, 0.4057], ["O", 0.2947, 0.5083, 0.8794], ["O", 0.9109, 0.2547, 0.6936], ["O", 0.5508, 0.1915, 0.7532], ["O", 0.7631, 0.3956, 0.6656], ["O", 0.8436, 0.4786, 0.3819], ["O", 0.742, 0.2762, 0.4616], ["Ti", 0.5208, 0.813, 0.5369], ["Ti", 0.6843, 0.5278, 0.6805], ["Be", 0.6828, 0.4786, 0.541], ["O", 0.6181, 0.6576, 0.4145], ["O", 0.2865, 0.1126, 0.4524], ["Ti", 0.4424, 0.2906, 0.4564], ["Ti", 0.4981, 0.5127, 0.3634], ["Be", 0.3048, 0.027, 0.847], ["O", 0.3148, 0.3811, 0.3275], ["O", 0.9753, 0.3566, 0.3019], ["O", 0.0503, 0.5743, 0.4788], ["O", 0.3348, 0.6106, 0.6162], ["Ti", 0.3718, 0.1104, 0.7203], ["O", 0.1781, 0.1527, 0.2369], ["Ti", 0.8517, 0.3041, 0.3601], ["Be", 0.7198, 0.2477, 0.5363], ["Be", 0.5239, 0.0366, 0.6161], ["O", 0.5208, 0.3469, 0.5295], ["Be", 0.4004, 0.746, 0.775], ["O", 0.3618, 0.1319, 0.328], ["O", 0.4162, 0.1777, 0.8592], ["O", 0.8024, 0.2987, 0.7921], ["O", 0.4608, 0.8803, 0.5976], ["O", 0.735, 0.6783, 0.86], ["O", 0.9694, 0.6412, 0.6212], ["Ti", 0.9448, 0.0328, 0.3861], ["O", 0.6482, 0.5155, 0.3123], ["Ti", 0.8093, 0.5771, 0.8261], ["Be", 0.7022, 0.6778, 0.471], ["O", 0.46, 0.798, 0.71], ["O", 0.4129, 0.8613, 0.282], ["H", 0.7087, 0.6011, 0.2913], ["H", 0.0983, 0.1558, 0.2205], ["H", 0.5126, 0.9219, 0.2762], ["H", 0.3732, 0.8213, 0.2437], ["H", 0.8967, 0.2866, 0.9181], ["H", 0.3734, 0.5987, 0.8629], ["H", 0.0796, 0.2006, 0.8618], ["H", 0.3382, 0.4701, 0.9048]]}, "structure_after_r2scan": {"lattice_angstrom": [[10.97, 0.0, 0.0], [-5.485, 9.5, 0.0], [0.0, 0.0, 22.599]], "sites_fractional": [["W", 0.144, 0.6543, 0.0689], ["S", 0.8099, 0.3212, 0.0008], ["S", 0.8109, 0.3221, 0.139], ["W", 0.3113, 0.9881, 0.0683], ["S", 0.9775, 0.6543, 0.9989], ["S", 0.9779, 0.6556, 0.1382], ["W", 0.1453, 0.1547, 0.0687], ["S", 0.8105, 0.8219, 0.9994], ["S", 0.8122, 0.8211, 0.1386], ["W", 0.3112, 0.4889, 0.0685], ["S", 0.9773, 0.1541, 0.0001], ["S", 0.9781, 0.1547, 0.1381], ["W", 0.4782, 0.8216, 0.0693], ["S", 0.1426, 0.4875, 0.9997], ["S", 0.1452, 0.4886, 0.1387], ["W", 0.4788, 0.322, 0.0686], ["S", 0.1448, 0.9888, 0.9988], ["S", 0.1444, 0.9864, 0.1371], ["W", 0.6448, 0.655, 0.0692], ["S", 0.3119, 0.3219, 0.999], ["S", 0.3127, 0.3234, 0.1372], ["W", 0.8106, 0.9873, 0.0695], ["S", 0.4794, 0.6563, 0.9996], ["S", 0.4774, 0.6543, 0.1386], ["W", 0.6438, 0.1541, 0.0697], ["S", 0.3118, 0.8207, 0.9994], ["S", 0.3107, 0.8214, 0.1381], ["W", 0.8111, 0.489, 0.0691], ["S", 0.4789, 0.1549, 0.9994], ["S", 0.4767, 0.1546, 0.1386], ["W", 0.9779, 0.8214, 0.0681], ["S", 0.6449, 0.4893, 0.9995], ["S", 0.6444, 0.4882, 0.1386], ["W", 0.9779, 0.3219, 0.0697], ["S", 0.6447, 0.9883, 0.0001], ["S", 0.6441, 0.9877, 0.1392], ["O", 0.0735, 0.2279, 0.5939], ["Be", 0.2113, 0.2336, 0.5859], ["O", 0.2523, 0.129, 0.5641], ["O", 0.6744, 0.5747, 0.5904], ["O", 0.3374, 0.3815, 0.5991], ["Ti", 0.3616, 0.7156, 0.3566], ["Ti", 0.7726, 0.1195, 0.8363], ["O", 0.2001, 0.4513, 0.5112], ["O", 0.805, 0.8837, 0.3592], ["O", 0.5535, 0.353, 0.3893], ["O", 0.233, 0.5905, 0.3058], ["Ti", 0.1457, 0.7946, 0.8151], ["O", 0.2052, 0.869, 0.542], ["O", 0.7448, 0.7967, 0.517], ["O", 0.973, 0.7775, 0.7865], ["Be", 0.8864, 0.4756, 0.6078], ["O", 0.1893, 0.4005, 0.6842], ["O", 0.5268, 0.5474, 0.6826], ["Ti", 0.683, 0.8009, 0.8286], ["O", 0.6354, 0.9774, 0.4957], ["O", 0.8075, 0.1208, 0.3856], ["O", 0.931, 0.285, 0.8791], ["O", 0.4773, 0.6162, 0.5185], ["Ti", 0.2211, 0.1841, 0.3136], ["O", 0.285, 0.5675, 0.4125], ["O", 0.7109, 0.5123, 0.7597], ["O", 0.3609, 0.7672, 0.4943], ["O", 0.5549, 0.8694, 0.3854], ["Be", 0.6405, 0.7856, 0.3705], ["O", 0.5068, 0.6667, 0.3251], ["O", 0.7155, 0.4251, 0.8712], ["Be", 0.9576, 0.4027, 0.8289], ["Ti", 0.6588, 0.9163, 0.6983], ["Be", 0.3708, 0.7651, 0.646], ["Ti", 0.2012, 0.7651, 0.4762], ["O", 0.0738, 0.2061, 0.3452], ["O", 0.7064, 0.0464, 0.7613], ["Be", 0.3468, 0.5191, 0.4756], ["Ti", 0.442, 0.2118, 0.5941], ["O", 0.2681, 0.2023, 0.7338], ["O", 0.6097, 0.7711, 0.6127], ["O", 0.7329, 0.8287, 0.7493], ["O", 0.3528, 0.4586, 0.7777], ["Ti", 0.6003, 0.2563, 0.8354], ["Ti", 0.7952, 0.7978, 0.5926], ["O", 0.0026, 0.0338, 0.4637], ["Ti", 0.4896, 0.5722, 0.5978], ["O", 0.569, 0.1609, 0.5674], ["O", 0.7545, 0.5683, 0.4796], ["O", 0.4817, 0.303, 0.6647], ["Be", 0.2228, 0.4064, 0.8213], ["O", 0.9975, 0.0443, 0.7624], ["O", 0.094, 0.9244, 0.68], ["Be", 0.1147, 0.5704, 0.7771], ["O", 0.2533, 0.7141, 0.7905], ["O", 0.3889, 0.0465, 0.6475], ["Be", 0.5228, 0.1967, 0.3552], ["O", 0.6273, 0.1191, 0.8707], ["Be", 0.0831, 0.6054, 0.6568], ["O", 0.8148, 0.7199, 0.6732], ["O", 0.0938, 0.4183, 0.7934], ["O", 0.9901, 0.8857, 0.5684], ["Be", 0.699, 0.42, 0.3473], ["O", 0.2807, 0.9786, 0.7781], ["O", 0.2077, 0.897, 0.879], ["O", 0.0278, 0.3843, 0.4089], ["O", 0.7801, 0.9705, 0.8666], ["Ti", 0.1178, 0.8259, 0.6185], ["O", 0.1683, 0.2417, 0.8371], ["Ti", 0.1133, 0.9841, 0.5062], ["O", 0.1116, 0.8665, 0.4445], ["O", 0.6764, 0.2655, 0.327], ["Ti", 0.2657, 0.9896, 0.3882], ["Ti", 0.7473, 0.2491, 0.7127], ["Ti", 0.8916, 0.1569, 0.6218], ["O", 0.8339, 0.9674, 0.6448], ["Ti", 0.1485, 0.4155, 0.3436], ["O", 0.0485, 0.5352, 0.7161], ["Be", 0.1251, 0.4828, 0.4593], ["Be", 0.1433, 0.1574, 0.7785], ["Ti", 0.6305, 0.041, 0.4232], ["O", 0.3871, 0.4158, 0.4403], ["O", 0.7935, 0.4215, 0.5503], ["O", 0.0341, 0.469, 0.6071], ["Be", 0.062, 0.3977, 0.7196], ["O", 0.4991, 0.7454, 0.8256], ["Ti", 0.3473, 0.3962, 0.7078], ["O", 0.6658, 0.0837, 0.6594], ["Ti", 0.8522, 0.4745, 0.4629], ["O", 0.2721, 0.817, 0.3908], ["O", 0.2222, 0.7538, 0.652], ["Ti", 0.9428, 0.8808, 0.7276], ["O", 0.8219, 0.1964, 0.5623], ["O", 0.1117, 0.0063, 0.3548], ["Ti", 0.1789, 0.4438, 0.5947], ["O", 0.9969, 0.5761, 0.8305], ["O", 0.4863, 0.0798, 0.4054], ["O", 0.2945, 0.5138, 0.8798], ["O", 0.9184, 0.2606, 0.693], ["O", 0.5567, 0.1946, 0.7519], ["O", 0.7687, 0.3992, 0.6646], ["O", 0.8458, 0.4815, 0.3812], ["O", 0.7458, 0.2777, 0.4607], ["Ti", 0.5242, 0.8168, 0.5361], ["Ti", 0.6915, 0.5318, 0.68], ["Be", 0.6881, 0.4816, 0.5401], ["O", 0.6213, 0.66, 0.4139], ["O", 0.2899, 0.1175, 0.4514], ["Ti", 0.4454, 0.295, 0.4561], ["Ti", 0.5014, 0.5154, 0.362], ["Be", 0.3115, 0.0344, 0.8453], ["O", 0.3188, 0.3859, 0.3264], ["O", 0.9791, 0.3573, 0.3015], ["O", 0.055, 0.5792, 0.4775], ["O", 0.3421, 0.6164, 0.6149], ["Ti", 0.3785, 0.1171, 0.7194], ["O", 0.1674, 0.1499, 0.2383], ["Ti", 0.8546, 0.3057, 0.3597], ["Be", 0.7261, 0.2514, 0.5355], ["Be", 0.5325, 0.0419, 0.6156], ["O", 0.5266, 0.3504, 0.5287], ["Be", 0.4068, 0.7527, 0.775], ["O", 0.3649, 0.1366, 0.3282], ["O", 0.4226, 0.1862, 0.8564], ["O", 0.8084, 0.3062, 0.7917], ["O", 0.4679, 0.8852, 0.5977], ["O", 0.7402, 0.6842, 0.8588], ["O", 0.9741, 0.6465, 0.6203], ["Ti", 0.9509, 0.0341, 0.3861], ["O", 0.6502, 0.5157, 0.311], ["Ti", 0.8148, 0.5828, 0.8257], ["Be", 0.7053, 0.6794, 0.4704], ["O", 0.4664, 0.8031, 0.7098], ["O", 0.4161, 0.8655, 0.2822], ["H", 0.7096, 0.5986, 0.2882], ["H", 0.0858, 0.1525, 0.2234], ["H", 0.515, 0.9228, 0.2732], ["H", 0.3682, 0.8244, 0.2452], ["H", 0.9007, 0.2952, 0.9181], ["H", 0.3746, 0.6038, 0.8643], ["H", 0.0858, 0.2028, 0.8621], ["H", 0.3356, 0.475, 0.9063]]}, "definitions": "The barrier for holes is the channel's valence edge less the insulator's, and that for electrons is the insulator's conduction edge less the channel's. By our own rule, the glass's valence edge passes over one filled level for every 20 anions, which in oxides usually puts it 0.2 to 0.7 eV under the highest, and with nitrogen can put it further. Its conduction edge passes over up to as many empty levels that are spread over fewer than ten atoms.", "run_times": ["r²SCAN and HSE06 on the channel in our DFT code, 2 runs (3 to 12 atoms): 22 to 28 s each on 16 vCPUs (AMD EPYC, Intel Xeon).", "melt, quench and vibrations of the glass with PET-MAD, 6 runs (117 atoms): 2,431 to 4,009 s each on 4 vCPUs (AMD EPYC).", "r²SCAN relaxation of the glass in our DFT code, 6 runs (117 atoms): 171 to 417 s each on 16 vCPUs (AMD EPYC).", "levels of the glass in our DFT code, once with HSE06 and twice with dielectric-dependent PBE0, 6 runs (117 atoms): 434 to 1,098 s each on 16 vCPUs (AMD EPYC, Intel Xeon).", "melt and quench of the film with PET-MAD, 16 runs (142 atoms): 2,211 to 3,028 s each on 4 vCPUs (AMD EPYC).", "relaxation of the sheet on the film with PET-MAD and D3, 16 runs (178 atoms): 366 to 1,260 s each on 4 vCPUs (AMD EPYC, Intel Xeon).", "r²SCAN+rVV10 relaxation of the stack in our DFT code, 16 runs (178 atoms): 61 to 103 s each on 16 vCPUs (AMD EPYC, Intel Xeon)."]}